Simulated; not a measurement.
{"conductor": "NiAl (CsCl type)", "boundary": "Σ5 (310)[001] symmetric tilt boundary", "disorientation_deg": 36.9, "guest": "Al in place of Ni", "series": ["The resistance that guests add to the Σ5 (310)[001] symmetric tilt boundary of NiAl (CsCl type)", "The resistance that Al adds to conductors' grain boundaries"], "method": "Landauer transmission at zero bias between two semi-infinite perfect crystals, from plane-wave PAW DFT in our DFT code, in r²SCAN, PBEsol and LAK (the meta-GGA of Lebeda, Aschebrock and Kümmel), all on one structure. The junction's potential comes from a slab of 110 atoms, with about 15 Å or more of each crystal, k-points that span 38 Å or more, a Gaussian smearing of 0.1 eV and no search for lower electronic states. Each crystal's potential comes from a bulk run of its own. The plane waves fade out smoothly around 480 eV in r²SCAN, 360 eV in PBEsol and 570 eV in LAK. The conductance per area, G, is averaged over the electrons' energies at 300 K, with the atoms at rest, and is summed over 1,050 inequivalent k-points in r²SCAN, which the program refined. With G₁ and G₂ the perfect crystals' ballistic conductances, the specific resistance is 1/G − (1/G₁ + 1/G₂)/2, a formula that takes the arriving electrons' directions to be randomised. 1 fΩ m² is 10⁻¹⁵ Ω m². Those sizes and methods are of the cell with 3.86 guests per nm². The clean boundary has the same cutoffs, in its own repeat.", "structure_found_by": "The clean boundary is flat, ordered and at 0 K. 664 trials on interatomic potentials, ranked by the learned potential PET-MAD, proposed its forms, at the crystal's own composition. r²SCAN relaxed the best in a periodic bicrystal, whose boundaries are about 13 Å apart, and this is the lowest that ended soundly, or the simplest that ties with it. It was then set between two perfect crystals at r²SCAN's lattice, which were held at the offset of that bicrystal's grains, and r²SCAN relaxed the 19 Å between them again, in a slab with about 7 Å or more of each. At 1.29 guests per nm², a learned potential proposed the guest's sites, r²SCAN relaxed 7 of them, and the lowest sound one was taken. Each denser cell starts from that site in a smaller repeat, with no new search, so it needn't be the lowest form at its coverage, and whether it would form wasn't calculated. Every cell was relaxed as a bicrystal with guests at one of its two boundaries, whose grains could part and slide, and then between perfect crystals as the clean one was. The guests are an ordered array, and not a random one. The dilute guest had no moment over 0.1 μB, so no cell has spin.", "tests": "On 15 ordered grain boundaries in 11 conductors, 25 Å of each crystal in the slab changed the resistance by at most 0.5%. Relaxing a region about 10 Å thicker around each of those boundaries changed its resistance by at most 2%. As a second code, SIESTA with TBtrans repeated 200 of our smaller ordered boundaries in PBEsol, on the same structures and by the same formula. Of those, 95 had a guest, and 183 were drawn at random. It gave no result on 2 more. Our DFT code's whole resistance differed from SIESTA's by a median 1.3%, and by at most 20%. In seven null tests, in which the guest was the host's own atom in a shaken supercell, the resistance came within 1.5% of the clean boundary's, and our margin for a real change is twice that. Without the refined run, what the guests add in the main method moved by a median 0.2% of the clean boundary's resistance, and by at most 3%, in 51 cells of 19 cases. A null test at copper's coherent twin was then 3.6% off, so without that run the margin is 7% at a boundary that reflects under a tenth.", "lab_check": "We found no usable measurement of what a known amount of an impurity adds to a boundary's resistance. On elemental metals' clean boundaries this method missed its lab check, as in earlier studies, since real polycrystals resisted up to several times as much.", "the_dilute_site": {"about": "In r²SCAN, PBEsol and RPBE, on r²SCAN's structures, scaled to each method's lattice, at a fixed length and at 0 K. A negative energy favours the boundary over the guest's lowest such site in the bulk. In 20 tests, twice the area moved such an energy by about 0.04 eV on average (3 to 6% of the mean size), and by 0.2 eV at most. The lab check above isn't of these energies.", "sort": "in place of Ni", "distance_from_the_boundary's_plane_A": 0.86, "segregation_energy_eV": {"r²SCAN": -0.93, "PBEsol": -1.0, "RPBE": -0.88}}, "by_coverage": [{"guests_per_nm2": 1.29, "guests'_spacing_along_their_rows_and_between_those_A": [8.6, 9.0], "doubts": ["Some of these results are doubtful; see the notes after them."], "results": {"r²SCAN": {"specific_resistance_fOhm_m2": 0.645, "conductance_per_fOhm_m2": 0.6081, "perfect_crystal's_ballistic_conductance_per_fOhm_m2": 1.0, "percent_of_channels_reflected": 39.2, "program's_estimate_of_the_k_sum's_error_in_the_conductance_percent": 0.9}, "PBEsol": {"specific_resistance_fOhm_m2": 0.622, "conductance_per_fOhm_m2": 0.619, "perfect_crystal's_ballistic_conductance_per_fOhm_m2": 1.01, "percent_of_channels_reflected": 38.5, "program's_estimate_of_the_k_sum's_error_in_the_conductance_percent": 0.9}, "LAK": {"specific_resistance_fOhm_m2": 0.668, "conductance_per_fOhm_m2": 0.5987, "perfect_crystal's_ballistic_conductance_per_fOhm_m2": 0.998, "percent_of_channels_reflected": 40.0, "program's_estimate_of_the_k_sum's_error_in_the_conductance_percent": 1.0}}, "clean_boundary's_specific_resistance_fOhm_m2": {"r²SCAN": 0.575, "PBEsol": 0.556, "LAK": 0.595}, "added_resistance_fOhm_m2": {"r²SCAN": 0.07, "PBEsol": 0.066, "LAK": 0.073}, "added_as_percent_of_the_clean": {"r²SCAN": 12, "PBEsol": 12, "LAK": 12}, "agreement": "All 3 methods with a value have it raise the resistance, by 12%.", "in_r²SCAN": {"guest's_neighbours_within_1.25_times_its_shortest_bonds_A": {"Ni": [2.24, 2.61, 2.83, 2.83], "Al": [2.63, 2.63, 2.8, 2.8, 2.82, 2.82]}, "widening_over_the_clean_boundary_A": 0.04, "grains'_slide_from_the_start_A": 0.26, "largest_change_in_a_distance_under_3.5_A_from_the_start_A": 0.21, "guest's_Bader_charge_e": "left out, as the program doubted its basins"}, "notes_on_the_results": {"doubts": ["In r²SCAN and PBEsol and LAK this cell or the clean one lacks the second, refined self-consistent run, so their difference is less sure."]}}, {"guests_per_nm2": 3.86, "guests'_spacing_along_their_rows_and_between_those_A": [2.9, 9.0], "doubts": ["Some of these results are doubtful; see the notes after them."], "results": {"r²SCAN": {"specific_resistance_fOhm_m2": 0.837, "conductance_per_fOhm_m2": 0.5447, "perfect_crystal's_ballistic_conductance_per_fOhm_m2": 1.0, "percent_of_channels_reflected": 45.6, "program's_estimate_of_the_k_sum's_error_in_the_conductance_percent": 0.6}, "PBEsol": {"specific_resistance_fOhm_m2": 0.8, "conductance_per_fOhm_m2": 0.5573, "perfect_crystal's_ballistic_conductance_per_fOhm_m2": 1.01, "percent_of_channels_reflected": 44.6, "program's_estimate_of_the_k_sum's_error_in_the_conductance_percent": 0.7}, "LAK": {"specific_resistance_fOhm_m2": 0.874, "conductance_per_fOhm_m2": 0.533, "perfect_crystal's_ballistic_conductance_per_fOhm_m2": 0.998, "percent_of_channels_reflected": 46.6, "program's_estimate_of_the_k_sum's_error_in_the_conductance_percent": 0.6}}, "clean_boundary's_specific_resistance_fOhm_m2": {"r²SCAN": 0.575, "PBEsol": 0.556, "LAK": 0.595}, "added_resistance_fOhm_m2": {"r²SCAN": 0.262, "PBEsol": 0.244, "LAK": 0.279}, "added_as_percent_of_the_clean": {"r²SCAN": 46, "PBEsol": 44, "LAK": 47}, "agreement": "All 3 methods with a value have it raise the resistance, by 44% to 47%.", "in_r²SCAN": {"guest's_neighbours_within_1.25_times_its_shortest_bonds_A": {"Ni": [2.3, 2.6, 2.84], "Al": [2.72, 2.72, 2.77, 2.77, 2.86, 2.86, 2.93, 2.93]}, "widening_over_the_clean_boundary_A": 0.21, "grains'_slide_from_the_start_A": 0.69, "largest_change_in_a_distance_under_3.5_A_from_the_start_A": 0.39, "guest's_Bader_charge_e": "left out, as the program doubted its basins"}, "notes_on_the_results": {"doubts": ["From its start at the searched site the grains slid by 0.7 Å, and neighbours' distances changed by up to 0.4 Å. So the boundary has changed its form, and the added resistance includes that.", "In r²SCAN and PBEsol and LAK this cell or the clean one lacks the second, refined self-consistent run, so their difference is less sure."]}}], "the_boundary": {"about": "In r²SCAN, for the clean boundary in the periodic bicrystal. A bond joins unlike atoms within 3.1 Å. An atom is disturbed if its neighbours lie, as a root mean square, over a tenth of the shortest bond from their places in either grain.", "lattice_constants_A": [2.864, 2.864, 2.864], "energy_J_m2": 1.22, "excess_volume_A3_per_A2": 0.39, "repeat's_area_A2": 25.9, "the_boundary's_plane_is": "a mirror", "disturbed_atoms_per_nm2": 38.6, "net_bonds_missing_per_nm2": 15.4, "shortest_distances_A": {"bicrystal": {"Al–Al": 2.55, "Al–Ni": 2.41, "Ni–Ni": 2.36}, "bulk": {"Al–Al": 2.86, "Al–Ni": 2.48, "Ni–Ni": 2.86}}}, "structure_at_3.86_guests_per_nm2": {"guest's_place_among_the_atoms_between_counted_from_0": 19, "repeat_in_the_plane_A": [[2.8638, 0.0, 0.0], [0.0, 9.056, 0.0]], "lower_crystal": {"fills_the_heights_below_A": 3.353, "vectors_A": [[2.8638, 0.0, 0.0], [0.0, 9.056, 0.0], [0.0, -2.7168, 0.9056]], "atoms_A": [["Ni", 0.001, -0.064, 6.523], ["Al", 1.433, -0.97, 8.334]]}, "atoms_between_A": [["Al", 1.433, 3.564, 3.801], ["Ni", 0.001, 8.082, 3.822], ["Al", 1.433, 0.846, 4.7], ["Ni", 0.001, 5.363, 4.724], ["Al", 1.433, 7.165, 5.629], ["Ni", 0.001, 2.664, 5.596], ["Ni", 0.001, 9.006, 6.5], ["Al", 1.433, 4.452, 6.546], ["Al", 1.433, 1.77, 7.403], ["Ni", 0.001, 6.239, 7.459], ["Al", 1.433, 8.086, 8.283], ["Ni", 0.001, 3.556, 8.4], ["Ni", 0.001, 0.837, 9.159], ["Al", 1.433, 5.35, 9.312], ["Ni", 0.001, 7.23, 10.075], ["Al", 1.433, 2.648, 10.182], ["Al", 1.433, 9.024, 11.017], ["Ni", 0.001, 4.42, 11.246], ["Al", 1.433, 6.427, 11.868], ["Al", 0.001, 1.825, 12.405], ["Ni", 0.001, 8.347, 12.989], ["Al", 1.433, 4.177, 13.409], ["Al", 1.433, 6.898, 14.438], ["Ni", 0.001, 2.566, 14.588], ["Al", 1.433, 0.584, 14.927], ["Ni", 0.001, 5.121, 15.361], ["Ni", 0.001, 7.898, 16.118], ["Al", 1.433, 3.364, 16.303], ["Ni", 0.001, 1.453, 16.969], ["Al", 1.433, 6.093, 17.123], ["Al", 1.433, 8.765, 17.948], ["Ni", 0.001, 4.284, 18.054], ["Al", 1.433, 2.405, 18.86], ["Ni", 0.001, 6.986, 18.933], ["Ni", 0.001, 0.617, 19.755], ["Al", 1.433, 5.168, 19.838], ["Al", 1.433, 7.885, 20.721], ["Ni", 0.001, 3.325, 20.674], ["Al", 1.433, 1.522, 21.596], ["Ni", 0.001, 6.064, 21.637], ["Al", 1.433, 4.231, 22.51], ["Ni", 0.001, 8.774, 22.539]], "upper_crystal": {"fills_the_heights_above_A": 22.972, "vectors_A": [[-2.8638, 0.0, 0.0], [0.0, -9.056, 0.0], [0.0, 2.7168, 0.9056]], "atoms_A": [["Ni", 2.865, 4.241, 17.991], ["Al", 1.433, 5.147, 19.802]]}}, "run_times": ["r²SCAN relaxation between two leads, in our DFT code (74 atoms): 13 s on one H200.", "r²SCAN relaxation of a bicrystal and its third vector, in our DFT code (168 atoms): 121 s on 32 vCPUs (AMD EPYC).", "r²SCAN relaxation of a bicrystal and its third vector, in our DFT code (168 atoms): 9 s on one H200.", "r²SCAN relaxation between two leads, in our DFT code, 2 runs (74 to 216 atoms): 44 to 277 s each on 32 vCPUs (AMD EPYC).", "r²SCAN transmission in our DFT code (324 atoms): 310 s on one H100.", "PBEsol transmission in our DFT code (324 atoms): 241 s on one H100.", "LAK transmission in our DFT code (324 atoms): 327 s on one H100.", "r²SCAN transmission in our DFT code, 2 runs (110 atoms): 701 to 2,380 s each on 32 vCPUs (Intel Xeon).", "PBEsol transmission in our DFT code, 2 runs (110 atoms): 606 to 634 s each on 32 vCPUs (AMD EPYC, Intel Xeon).", "LAK transmission in our DFT code, 2 runs (110 atoms): 536 to 1,326 s each on 32 vCPUs (AMD EPYC, Intel Xeon).", "r²SCAN relaxation of a bicrystal and its third vector, in our DFT code, 2 runs (56 atoms): 21 to 60 s each on 16 vCPUs (AMD EPYC)."]}